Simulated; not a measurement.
{"formula": "Tl4Ce3ScS8", "space_group": "R-3m", "property": "magnetic ground state among collinear orders", "method": {"name": "r²SCAN+rVV10", "program": "dft", "known_error": "On compounds of Ce, Yb and the actinides in our tests, it told rightly whether a magnet has a net moment or is an antiferromagnet in 29 of 41, and gave moments to 30 of 43 that have no magnetic order. Its competing phases and elements may have used any of our builds. Put on one zero, their energies agreed within 0.13 meV per atom in nine of ten, but about one magnetic run in fifty ended in another state."}, "notes": ["The moments are spins alone, and a site's is that within a sphere whose radius is about 0.4 of its atom's shortest bond.", "The values with spin–orbit coupling rest on a further run, with no atom moved and the spins started along c. All the others leave it out. A small change in Ce's spin doesn't show that the coupling matters little.", "r²SCAN leaves the 4f electron of trivalent Ce at the Fermi level, which can make an insulator a metal. A partly filled 4f shell has several states in r²SCAN, and a calculation can end in one that is up to 0.1 eV per atom above the lowest.", "Beside the open 4f shell of trivalent Ce, Eu or Yb, the gap in r²SCAN+rVV10 usually opens at the 4f levels, and was 4 to 8 times too narrow in our tests on five oxides.", "The moment on Ce is the spin alone, without the orbital moment, which opposes the spin and is usually larger."], "caution": "Some of these results are doubtful; see the notes after them.", "values": {"magnetic_order": "ferromagnetic", "kind_of_order_is_decided_in_this_method": false, "net_moment_μB_per_formula_unit": 3.0, "magnetisation_T": 0.082, "site_moments_μB": {"Ce": 0.98}, "with_spin_orbit": {"sizes_of_spin_moments_μB": {"Ce": 0.97}, "net_spin_moment_μB_per_formula_unit": 2.97}, "without_it_on_the_same_k_points": {"sizes_of_spin_moments_μB": {"Ce": 0.98}, "net_spin_moment_μB_per_formula_unit": 3.0}, "list_of_orders": [{"order": "spins opposed in none of the Ce–Ce pairs at 4.09 Å and all at 7.77 Å", "energy_meV_per_magnetic_atom": -0.4}, {"order": "parallel spins", "energy_meV_per_magnetic_atom": 0}, {"order": "spins opposed in 2/3 of the Ce–Ce pairs at 4.09 Å and 1/3 at 7.77 Å", "energy_meV_per_magnetic_atom": 0.2}, {"order": "spins opposed in 2/3 of the Ce–Ce pairs at 4.09 Å and 2/3 at 7.77 Å", "energy_meV_per_magnetic_atom": 0.6}]}, "structure": {"cell": {"a": 8.179, "c": 22.206}, "sites": [["Tl", "3a", 0, 0, 0], ["Tl", "9e", 0.5, 0, 0], ["Ce", "9d", 0.5, 0, 0.5], ["Sc", "3b", 0, 0, 0.5], ["S", "6c", 0, 0, 0.2366], ["S", "18h", 0.1563, 0.8437, 0.5664]], "relaxed_in": "r²SCAN+rVV10", "starting_structure": "a calculated one from the Alexandria database"}, "ground_state": {"method": "r²SCAN+rVV10", "program": "dft", "energy_above_hull_meV_per_atom": 24}, "notes_on_the_results": {"notes": ["By their coarse meshes of k-points, the list's energies can be several meV off.", "The magnetic order is undecided, since the lowest states are too close to rank with confidence. One of them has opposed spins and no net moment, and the values are for another.", "No state is clearly lower than this one, of those found from five collinear starts. The list's distances and energies, per Ce, are from rougher runs with fewer k-points, on the structure relaxed from parallel spins. With the full k-points, and relaxed only where that promised a gain, the best other state lies 0.1 meV per Ce lower. That is so slight that parallel spins are shown by convention. In the rougher runs, an opposed order at +0.2 meV per Ce has a gap in r²SCAN+rVV10 that is 0.06 eV wider than parallel spins'. The list leaves out the state without moments, which lies at +559."]}}